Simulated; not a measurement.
{"material": "Pm-3m NiAl(110) on P4/mmm NbRu(111)", "family": "joints between two conductors", "design": {"substrate": "NbRu", "film": "NiAl", "fit": 1}, "method": "One abrupt interface between two stoichiometric slabs in vacuum, at 0 K, with the film strained to the substrate. Indices are on the axes of each space group's standard setting. Each crystal was relaxed beforehand in r²SCAN+rVV10 in VASP. The learned potential PET-MAD ranked its faces and endings, and with D3 chose the arrangement, and but for magnetic metals and some other magnets set the film's thinning and inner displacements and each slab's far face, which DFT holds as they are. r²SCAN+rVV10 in our DFT code (PAW, 480 eV, dipole correction) relaxed up to 6 Å on each side of the interface, and the same atoms of each slab alone, for up to three pairs of endings. The values are those of the pair with the highest work of separation less the cost of its two cuts, which is the potential's less what the bare slabs gain in DFT.", "check_against_measurements": {"summary": "The works were compared with published values for 30 pairs. The 6 pairs of solid elements, whose values rest on estimated surface energies, were 0.27 J/m² off (root mean square), but the 24 of a metal on a carbide, nitride or boride, mostly measured as liquid drops and then raised by 28% (the median by which the solid metals' calculated surface energies exceed their liquids' measured surface tensions), were 1.3 J/m² too high on average, and their differences hardly beat predicting none (1.15 against 1.26 J/m²). The work functions of 41 faces, nearly all of elements, were 0.31 eV off, and 0.11 eV too low on average. Works between other compounds, and the distance, are unchecked. About a fifth of the library was added after this comparison: most of its magnets, ordered alloys and semimetals, every crystal of over 24 atoms, and those with Pr, Nd or a noble gas.", "properties": {"work of separation": {"bar": "missed, with an error in a change of 1.18 J/m², against a bar of 0.45 and 1.44 for predicting no change", "least_change_taken_as_resolved": "1.45 J/m²"}, "contact potential": {"bar": "missed, with an error in a change of 0.41 eV, against a bar of 0.30 and 0.82 for predicting no change", "least_change_taken_as_resolved": "0.45 eV"}}}, "warnings": ["Nothing tests how far the two crystals would react in time, or whether this interface could be grown. Other faces, endings or oxygen contents can give very different values."], "substrate": {"formula": "NbRu", "space_group": "P4/mmm", "lattice_lengths_A": [3.039, 3.039, 3.399], "face": "(111)", "cells_in_the_ending": 1, "outer_planes_before_relaxing": "Ru, Nb at 0.9 Å, Ru at 1.8 Å, Nb at 2.7 Å", "on_the_relaxed_bare_face": "each element's outermost atom lies at a depth of 0.0 Å for Ru and 0.5 Å for Nb", "bare_work_function_eV": 4.4}, "film": {"formula": "NiAl", "space_group": "Pm-3m", "lattice_lengths_A": [2.857, 2.857, 2.857], "face": "(110)", "cells_in_the_ending": 1, "outer_planes_before_relaxing": "NiAl, NiAl at 2.0 Å", "on_the_relaxed_bare_face": "each element's outermost atom lies at a depth of 0.0 Å for Al and 0.2 Å for Ni", "note": "The lattice lengths are the unstrained crystal's, and the bare levels the strained film's.", "bare_work_function_eV": 4.89}, "fit": "6 cells of NiAl(110) on 4 of NbRu(111), with [1-10] along [11-2], in 69.1 Å² and 128 atoms; the film is strained by +0.3% and −0.5% in the plane and +0.1% along its normal", "values": {"work_of_separation_J_per_m2": 4.2, "shortest_distance_across_A": 2.42, "contact_potential_eV": 0.49}, "standard_errors": {}, "definitions": {"work_of_separation_J_per_m2": "The energy to part the interface into two relaxed slabs, with the film still strained.", "shortest_distance_across_A": "The shortest distance between an atom of the substrate and one of the film.", "contact_potential_eV": "The film's work function less the substrate's, on the bare faces that join."}, "search": ["the learned potential PET-MAD, with D3's dispersion, relaxed 32 placings of 2 pairs of endings, and has a work of separation of 4.22 J/m² for this one", "NbRu ends, before relaxing and in one cell of its face, in Ru, Nb at 0.9 Å, Ru at 1.8 Å, Nb at 2.7 Å", "NiAl ends, before relaxing and in one cell of its face, in NiAl, NiAl at 2.0 Å"], "other_endings": ["in the same DFT with NbRu ending in Nb, Ru at 0.9 Å, Nb at 1.8 Å, Ru at 2.7 Å, which ranks 0.86 J/m² behind: contact potential +1.62 eV and work of separation 3.41 J/m², with a bare work function of 3.27 eV for NbRu and Ni–Nb nearest across (its joined cell's furthest atom, of Ru, moved 0.43 Å)"], "bonding": "shortest distance across 2.42 Å (Ni–Ru, the film's atom first); contacts within 1.17 times their covalent radii and 0.7 Å of both atoms' shortest: Ni–Ru 8.7 per nm² at 2.42–2.76 Å, Al–Ru 17.4 per nm² at 2.48–3.07 Å, Ni–Nb 8.7 per nm² at 2.62–3.10 Å, Al–Nb 14.5 per nm² at 2.84–3.24 Å", "structure": {"cell_A": [[0.0, 8.042, 0.0], [-8.595, 0.0, 0.0], [0.0, 0.0, 38.4]], "symbols": "Nb Ru Nb Ru Nb Ru Nb Ru Nb Ru Nb Ru Nb Ru Nb Ru Nb Ru Nb Ru Nb Ru Nb Ru Nb Ru Nb Ru Nb Ru Nb Ru Nb Ru Nb Ru Nb Ru Nb Ru Nb Ru Nb Ru Nb Ru Nb Ru Nb Ru Nb Ru Nb Ru Nb Ru Ni Al Ni Al Ni Al Ni Al Ni Al Ni Al Ni Al Ni Al Ni Al Ni Al Ni Al Ni Al Ni Al Ni Al Ni Al Ni Al Ni Al Ni Al Ni Al Ni Al Ni Al Ni Al Ni Al Ni Al Ni Al Ni Al Ni Al Ni Al Ni Al Ni Al Ni Al Ni Al Ni Al Ni Al Ni Al Ni Al", "substrate_atoms": 56, "positions_from_the_learned_potential_A": [[-2.14, 0.49, 7.48], [-2.14, 5.82, 8.29], [-4.29, 7.16, 8.92], [-4.29, 4.48, 9.97], [-2.15, 5.86, 10.91], [-4.3, 7.19, 11.73], [-4.3, 4.59, 12.73], [-2.15, 6.03, 13.64], [-4.27, 7.4, 14.47], [-4.28, 4.74, 15.46], [-2.14, 6.1, 16.37], [-4.28, 7.45, 17.1], [-4.3, 4.7, 18.25], [-2.18, 6.08, 18.84], [-8.58, 4.51, 7.48], [-8.59, 1.8, 8.29], [-2.14, 3.14, 8.92], [-2.14, 0.46, 9.97], [-8.59, 1.84, 10.91], [-2.15, 3.17, 11.73], [-2.15, 0.57, 12.73], [-0.0, 2.01, 13.64], [-2.12, 3.38, 14.48], [-2.12, 0.77, 15.53], [-0.02, 2.09, 16.36], [-2.16, 3.4, 17.23], [-2.18, 0.73, 18.46], [-8.57, 2.05, 18.84], [-6.44, 0.49, 7.48], [-6.44, 5.82, 8.29], [-8.59, 7.16, 8.92], [-8.59, 4.48, 9.97], [-6.44, 5.86, 10.91], [-8.59, 7.19, 11.73], [-0.0, 4.59, 12.73], [-6.45, 6.03, 13.64], [-0.03, 7.4, 14.48], [-0.04, 4.79, 15.53], [-6.45, 6.06, 16.32], [-0.0, 7.42, 17.23], [-8.57, 4.75, 18.47], [-6.33, 6.14, 18.79], [-4.29, 4.51, 7.48], [-4.29, 1.8, 8.29], [-6.44, 3.14, 8.92], [-6.44, 0.46, 9.97], [-4.29, 1.84, 10.91], [-6.44, 3.17, 11.73], [-6.45, 0.57, 12.73], [-4.3, 2.01, 13.64], [-6.48, 3.38, 14.47], [-6.48, 0.72, 15.46], [-4.3, 2.04, 16.31], [-6.48, 3.43, 17.1], [-6.46, 0.68, 18.25], [-4.42, 2.12, 18.78], [-3.95, 3.38, 30.78], [-5.38, 1.37, 30.92], [-3.95, 1.37, 28.81], [-5.38, 3.38, 28.86], [-3.95, 3.38, 26.84], [-5.38, 1.37, 26.83], [-3.97, 1.35, 24.84], [-5.35, 3.38, 24.81], [-3.93, 3.4, 22.74], [-5.39, 1.39, 22.8], [-3.82, 1.4, 21.0], [-5.44, 3.5, 20.67], [-3.95, 7.4, 30.78], [-5.38, 5.39, 30.92], [-3.95, 5.39, 28.81], [-5.38, 7.4, 28.86], [-3.95, 7.4, 26.84], [-5.38, 5.39, 26.83], [-3.95, 5.41, 24.81], [-5.41, 7.4, 24.81], [-3.98, 7.41, 22.82], [-5.38, 5.41, 22.8], [-4.03, 5.48, 20.75], [-5.34, 7.52, 20.68], [-6.81, 3.38, 30.78], [-8.25, 1.37, 30.92], [-6.81, 1.37, 28.81], [-8.25, 3.38, 28.86], [-6.81, 3.38, 26.84], [-8.25, 1.37, 26.83], [-6.81, 1.39, 24.81], [-8.26, 3.38, 24.82], [-6.78, 3.39, 22.82], [-8.22, 1.38, 22.79], [-6.74, 1.46, 20.76], [-8.25, 3.4, 20.9], [-6.81, 7.4, 30.78], [-8.25, 5.39, 30.92], [-6.81, 5.39, 28.81], [-8.25, 7.4, 28.86], [-6.81, 7.4, 26.84], [-8.25, 5.39, 26.83], [-6.8, 5.37, 24.84], [-8.23, 7.41, 24.82], [-6.84, 7.42, 22.75], [-8.26, 5.39, 22.92], [-6.95, 5.42, 21.0], [-8.38, 7.47, 20.18], [-1.08, 3.38, 30.78], [-2.52, 1.37, 30.92], [-1.09, 1.37, 28.81], [-2.52, 3.38, 28.86], [-1.08, 3.38, 26.84], [-2.52, 1.37, 26.83], [-1.06, 1.37, 24.84], [-2.53, 3.39, 24.82], [-1.15, 3.39, 22.8], [-2.51, 1.37, 22.92], [-1.19, 1.38, 20.96], [-2.39, 3.45, 20.18], [-1.08, 7.4, 30.78], [-2.52, 5.39, 30.92], [-1.09, 5.39, 28.81], [-2.52, 7.4, 28.86], [-1.08, 7.4, 26.84], [-2.52, 5.39, 26.83], [-1.11, 5.39, 24.84], [-2.51, 7.4, 24.82], [-1.02, 7.41, 22.8], [-2.55, 5.4, 22.78], [-0.99, 5.41, 20.96], [-2.52, 7.42, 20.9]], "relaxed_positions_A": [[-2.14, 0.49, 7.48], [-2.14, 5.82, 8.29], [-4.29, 7.16, 8.92], [-4.29, 4.48, 9.97], [-2.15, 5.86, 10.91], [-4.3, 7.19, 11.73], [-4.3, 4.59, 12.73], [-2.15, 6.03, 13.64], [-4.27, 7.5, 14.52], [-4.29, 4.87, 15.48], [-2.13, 6.21, 16.34], [-4.28, 7.57, 17.15], [-4.3, 4.84, 18.26], [-2.17, 6.18, 18.83], [-8.58, 4.51, 7.48], [-8.59, 1.8, 8.29], [-2.14, 3.14, 8.92], [-2.14, 0.46, 9.97], [-8.59, 1.84, 10.91], [-2.15, 3.17, 11.73], [-2.15, 0.57, 12.73], [0.0, 2.01, 13.64], [-2.12, 3.48, 14.52], [-2.13, 0.88, 15.54], [-0.01, 2.19, 16.34], [-2.15, 3.52, 17.24], [-2.17, 0.8, 18.47], [-8.58, 2.15, 18.83], [-6.44, 0.49, 7.48], [-6.44, 5.82, 8.29], [-8.59, 7.16, 8.92], [-8.59, 4.48, 9.97], [-6.44, 5.86, 10.91], [-8.59, 7.19, 11.73], [0.0, 4.59, 12.73], [-6.45, 6.03, 13.64], [-0.03, 7.5, 14.52], [-0.01, 4.91, 15.54], [-6.45, 6.2, 16.3], [-0.0, 7.55, 17.24], [-8.57, 4.82, 18.47], [-6.37, 6.26, 18.78], [-4.29, 4.51, 7.48], [-4.29, 1.8, 8.29], [-6.44, 3.14, 8.92], [-6.44, 0.46, 9.97], [-4.29, 1.84, 10.91], [-6.44, 3.17, 11.73], [-6.45, 0.57, 12.73], [-4.3, 2.01, 13.64], [-6.48, 3.48, 14.52], [-6.45, 0.85, 15.48], [-4.29, 2.18, 16.3], [-6.47, 3.55, 17.15], [-6.44, 0.82, 18.26], [-4.37, 2.24, 18.78], [-3.95, 3.42, 30.83], [-5.38, 1.41, 30.97], [-3.95, 1.4, 28.86], [-5.38, 3.41, 28.91], [-3.95, 3.41, 26.89], [-5.38, 1.4, 26.88], [-3.97, 1.39, 24.86], [-5.36, 3.42, 24.84], [-3.93, 3.45, 22.75], [-5.4, 1.43, 22.83], [-3.82, 1.47, 21.0], [-5.47, 3.55, 20.67], [-3.95, 7.44, 30.83], [-5.38, 5.43, 30.97], [-3.95, 5.42, 28.86], [-5.38, 7.44, 28.91], [-3.95, 7.43, 26.89], [-5.38, 5.42, 26.88], [-3.95, 5.44, 24.84], [-5.41, 7.44, 24.84], [-3.99, 7.46, 22.85], [-5.37, 5.45, 22.82], [-4.02, 5.51, 20.77], [-5.3, 7.57, 20.69], [-6.81, 3.42, 30.83], [-8.25, 1.41, 30.97], [-6.82, 1.4, 28.86], [-8.25, 3.41, 28.91], [-6.81, 3.41, 26.89], [-8.25, 1.4, 26.88], [-6.81, 1.42, 24.84], [-8.26, 3.41, 24.85], [-6.77, 3.44, 22.85], [-8.23, 1.43, 22.8], [-6.75, 1.49, 20.78], [-8.25, 3.45, 20.93], [-6.81, 7.44, 30.83], [-8.25, 5.43, 30.97], [-6.82, 5.42, 28.86], [-8.25, 7.44, 28.91], [-6.81, 7.43, 26.89], [-8.25, 5.42, 26.88], [-6.79, 5.41, 24.86], [-8.23, 7.44, 24.86], [-6.84, 7.47, 22.76], [-8.26, 5.43, 22.95], [-6.95, 5.49, 21.0], [-8.39, 7.57, 20.17], [-1.08, 3.42, 30.83], [-2.52, 1.41, 30.97], [-1.09, 1.4, 28.86], [-2.52, 3.41, 28.91], [-1.08, 3.41, 26.89], [-2.52, 1.4, 26.88], [-1.06, 1.4, 24.87], [-2.53, 3.42, 24.86], [-1.16, 3.44, 22.81], [-2.5, 1.41, 22.94], [-1.21, 1.47, 20.96], [-2.37, 3.55, 20.17], [-1.08, 7.44, 30.83], [-2.52, 5.43, 30.97], [-1.09, 5.42, 28.86], [-2.52, 7.44, 28.91], [-1.08, 7.43, 26.89], [-2.52, 5.42, 26.88], [-1.11, 5.42, 24.87], [-2.51, 7.43, 24.85], [-1.01, 7.46, 22.81], [-2.54, 5.45, 22.8], [-0.95, 5.49, 20.96], [-2.52, 7.47, 20.93]], "largest_force_eV_per_A": 0.057}, "run_times": ["structure search with the learned potential PET-MAD and D3 (128 atoms): 174 s on 16 vCPUs (Intel Xeon).", "r²SCAN+rVV10 relaxation of a slab in our DFT code, 5 runs (56 to 128 atoms): 105 to 1,022 s each on 16 vCPUs (Intel Xeon).", "r²SCAN+rVV10 single point of a slab in our DFT code, 5 runs (56 to 128 atoms): 75 to 560 s each on 16 vCPUs (Intel Xeon)."]}